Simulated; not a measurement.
{"formula": "HfTe", "space_group": "P-6m2", "property": "surface energy and work function", "of": {"face": "(2 1 -3 1)", "terminations": ["Hf, with Te at 0.97 Å beneath it as cut", "Te, with Hf at 0.98 Å beneath it as cut"]}, "method": {"name": "r²SCAN on a slab", "program": "dft", "known_error": "In our r²SCAN tests, work functions were 0.2 eV too low on average and up to 0.7 (37 faces of 16 crystals), and five elements' mean surface energies within 21% of measurement; compounds' are untested."}, "notes": ["The surface stress is rough: in our test on one face of a metal, it went from 0.8 to 1.9 N/m with the mesh and the thickness.", "The cut breaks 17.5 Hf–Te (2.90 Å) and 15.0 Hf–Hf (3.75 Å) bonds per nm², for the two new faces together.", "The slab's two sides differ, so its energy and stress are their means, and any pair of numbers is in the order of the terminations.", "The slab is bare and stoichiometric. A learned potential (PET-OMat) chose its cut and starting positions, from which r²SCAN relaxed it, with its middle held. A reconstruction may have been missed, and no other thickness was tried.", "The values leave out spin–orbit coupling."], "caution": "Some of these results are doubtful; see the notes after them.", "values": {"mean_surface_energy_J_per_m2": 0.87, "work_function_eV": [3.8, 4.39], "mean_tensile_surface_stress_averaged_over_directions_N_per_m": 1.4, "outer_atoms_move_out_from_slab_middle_A": [{"Hf": -0.93}, {"Te": 0.1}]}, "structure": {"cell": {"a": 3.75, "c": 3.851}, "sites": [["Hf", "1a", 0, 0, 0], ["Te", "1d", "1/3", "2/3", 0.5]], "relaxed_in": "r²SCAN", "starting_structure": "a calculated one from the Alexandria database", "slab": {"atoms": 26, "thickness_A": 15.2, "surface_cell": {"a": 5.37, "b": 7.55, "gamma": 98.9}}}, "ground_state": {"method": "r²SCAN", "program": "dft", "energy_above_hull_meV_per_atom": 42, "magnetic_order": "none"}, "notes_on_the_results": {"notes": ["Relaxing forms new Hf–Te bonds of 2.84 Å in place of severed ones.", "It moves Hf atoms by up to 2.3 Å, so the values are of a face that has rearranged, and may no longer end as it was cut.", "The remaining notes are on the crystal's structure and ground state.", "Another structure of this formula, one from Alexandria in space group P4/nmm, lies 14 meV per atom below the crystal.", "Spin–orbit coupling takes the ground state's density of states at the Fermi level from 0.09 to 0.11 per eV per atom."]}, "run_times": {"this_property": ["The learned potential PET-OMat, first guess at the structure, which DFT may not use (2 atoms): 9 s on 4 vCPUs (AMD EPYC).", "The learned potential PET-OMat, screening and relaxations of candidate slabs, 3 runs (at most 112 atoms): from 15 s (1 face) to 76 s (12 faces) on 16 vCPUs, summing to 1.8 min.", "r²SCAN relaxation in a fixed cell, 3 runs (cell with vacuum): from 29 s (10 atoms, 100 k-points, 6 steps) to 1.7 min (26 atoms, 35 k-points, 6 steps) on 16 vCPUs (AMD EPYC), summing to 2.9 min.", "r²SCAN single point, 3 runs: from 25 s (2 atoms, 4,928 k-points) to 75 s (26 atoms, 88 k-points, cell with vacuum) on 16 vCPUs, summing to 2.3 min.", "r²SCAN single point, 3 runs: from 41 s (4 atoms, 2,295 k-points) to 68 s (10 atoms, 225 k-points, cell with vacuum) on 4 vCPUs (AMD EPYC), summing to 2.6 min.", "Together these used 2.1 vCPU-hours.", "These runs were for 3 cuts of its faces together."]}}